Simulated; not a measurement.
{"formula": "Ba3Au8Zn3", "space_group": "C2/m", "property": "orbital make-up of the electronic states", "method": {"name": "r²SCAN, with Löwdin's projections of the states", "program": "our DFT code", "known_error": "In our tests on 61 crystals, our DFT code and VASP agreed within 0.05 eV on a centre and 1 point on a share nine times in ten, but another choice of orbitals often changes a share by 10 to 60% of itself, and typically moves a centre by 0.1 eV, or by 0.3 for an early metal's d and 0.7 for a metal's p."}, "notes": ["Our DFT code projects the states on free atoms' orbitals, made orthogonal by Löwdin's method, and our own script averages over energy, so counts and shares are approximate.", "A shell's centre is the mean energy of the middle 80% of its filled states, over all its element's atoms, and its marks are the means around their 10% and 90% points. Its count includes its share of the bonds, so a formally empty shell has one too.", "In our tests against measurement (in arXiv:1505.05245 and arXiv:2007.11150), r²SCAN put the d states of Zn and Cd 1.6 to 3.2 eV too high.", "Energies are from the Fermi level, and states are counted down to −12 eV, or −17 for Ba 5p and Zn 3d. A shell may have gaps between its marks, so its centre is a mean and needn't be a level. Weight in a distant band can pull a mark far out, and the centre too.", "Densities of states are of both spins, and are converged to about 5%, except beside narrow peaks and in dips. Those at the Fermi level are averaged over about 0.1 eV, so beside a steep edge they take in its tail.", "The empty d shell of Ba is projected on for the shares, and not for the counts.", "The d shell of Ba is wide enough to take in part of the neighbours' states, so its weight at the Fermi level can be too high.", "These states are calculated without spin–orbit coupling, which would split Au 5d and Ba 5p."], "caution": "Some of these results are doubtful; see the notes after them.", "structure": {"cell": {"a": 17.271, "b": 4.603, "c": 9.506, "beta": 120.33}, "sites": [["Ba", "2a", 0, 0, 0], ["Ba", "4i", 0.2951, 0, 0.333], ["Au", "4i", 0.1065, 0, 0.3864], ["Au", "4i", 0.1383, 0, 0.8468], ["Au", "4i", 0.3602, 0, 0.7578], ["Au", "4i", 0.4819, 0, 0.3006], ["Zn", "2c", 0, 0, 0.5], ["Zn", "4i", 0.3216, 0, 0.9924]], "relaxed_in": "r²SCAN", "starting_structure": "a calculated one from the Alexandria database"}, "values": {"filled_shells": {"Ba 5p": {"electrons_per_atom": 6.0, "centre_eV": -13.72, "lower_mark_eV": -14.0, "upper_mark_eV": -13.1}, "Au 5d": {"electrons_per_atom": 9.8, "centre_eV": -4.53, "lower_mark_eV": -5.8, "upper_mark_eV": -3.4}, "Zn 3d": {"electrons_per_atom": 10.0, "centre_eV": -7.5, "lower_mark_eV": -7.7, "upper_mark_eV": -6.9}}, "states_at_the_fermi_level_per_eV_per_atom": 0.33, "mean_states_per_eV_per_atom_in_ranges_from_the_fermi_level": {"−1.5 to 0 eV": 0.26, "−0.3 to 0 eV": 0.33, "0 to 0.3 eV": 0.37, "0 to 1.5 eV": 0.43}, "shares_at_the_fermi_level_percent": {"Ba 5d": 31, "Au 5d": 9, "the rest": 59}, "states_at_the_fermi_level_per_eV_per_atom_of_its_element": {"Ba 5d": 0.47, "Au 5d": 0.053, "Zn 3d": 0.004}}, "ground_state": {"method": "r²SCAN", "program": "our DFT code", "energy_above_hull_meV_per_atom": 65, "magnetic_order": "none"}, "notes_on_the_results": {"notes": ["Within 1.5 eV of the Fermi level the density of states, per eV and atom and averaged over about 0.1 eV, is highest (0.52) at the upper end of that range. Within 1.5 eV of the Fermi level it is lowest (0.20) at −0.50 eV.", "The rest of the states lies in shells that aren't named, such as most elements' outer s, or in no orbital, as between the atoms. At the Fermi level it is so large that the named shells are a poor description. Most metals' empty p shells aren't projected on, so their neighbours' counts and shares take in part of that weight."]}, "run_times": {"this_property": ["Our DFT code, r²SCAN single point with density of states, 2 runs (14 atoms, 9×9×9 k-mesh, 16×16×16 k-mesh for the density of states): 6.8 to 11 min each on 16 vCPUs (Intel Xeon).", "Of these, the runs added for the analysis of the shells (methods run: r²SCAN) used 1.8 vCPU-hours.", "Of these, the runs added for the analysis of the Fermi level (methods run: r²SCAN) used 2.8 vCPU-hours.", "A calculation may also rest on runs that weren't added for it."]}}